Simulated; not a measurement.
{"formula": "ScIn4I7", "space_group": "C2/m", "property": "orbital make-up of the electronic states", "method": {"name": "r²SCAN+rVV10, with Löwdin's projections of the states", "program": "our DFT code", "known_error": "In our tests on 61 crystals, our DFT code and VASP agreed within 0.05 eV on a centre and 1 point on a share nine times in ten, but another choice of orbitals often changes a share by 10 to 60% of itself, and typically moves a centre by 0.1 eV, or by 0.3 for an early metal's d and 0.7 for a metal's p."}, "notes": ["Our DFT code projects the states on free atoms' orbitals, made orthogonal by Löwdin's method, and our own script averages over energy, so counts and shares are approximate.", "A shell's centre is the mean energy of the middle 80% of its filled states, over all its element's atoms, and its marks are the means around their 10% and 90% points. Its count includes its share of the bonds, so a formally empty shell has one too.", "Energies are from the valence-band top, and states are counted down to −17 eV. A shell may have gaps between its marks, so its centre is a mean and needn't be a level. Weight in a distant band can pull a mark far out, and the centre too.", "The shares of the highest filled and the lowest empty state are means over any states that are degenerate with them. Those within 0.3 eV can differ, since a flatter band nearby can outweigh that state.", "The rest of the states lies in shells that aren't named, such as most elements' outer s, or in no orbital, as between the atoms. Most metals' empty p shells aren't projected on, so their neighbours' counts and shares take in part of that weight.", "The d shell of Sc is wide enough to take in part of the neighbours' states, so its weight in the filled states can be too high.", "These states are calculated without spin–orbit coupling, which would split I 5p and In 5p.", "The remaining notes are on the crystal's structure and ground state.", "The gap of a halide in r²SCAN+rVV10 is typically 25 to 35% too narrow, by our tests."], "values": {"filled_shells": {"Sc 3d": {"electrons_per_atom": 1.7, "centre_eV": null, "lower_mark_eV": null, "upper_mark_eV": -1.6}, "In 5s": {"electrons_per_atom": 1.9, "centre_eV": -3.14, "lower_mark_eV": -5.1, "upper_mark_eV": -0.5}, "In 5p": {"electrons_per_atom": 1.0, "centre_eV": null, "lower_mark_eV": null, "upper_mark_eV": -1.3}, "I 5p": {"electrons_per_atom": 5.3, "centre_eV": -2.4, "lower_mark_eV": -4.3, "upper_mark_eV": -1.1}}, "shares_within_0.3_eV_of_the_valence_band_top_percent": {"I 5p": 50, "In 5s": 44, "Sc 3d": 3, "In 5p": 2, "the rest": 1}, "shares_within_0.3_eV_of_the_conduction_band_bottom_percent": {"Sc 3d": 84, "I 5p": 7, "In 5p": 6, "the rest": 3}, "shares_of_the_highest_filled_state_percent": {"I 5p": 48, "In 5s": 44, "Sc 3d": 5, "In 5p": 1, "the rest": 1}, "shares_of_the_lowest_empty_state_percent": {"Sc 3d": 84, "In 5p": 8, "I 5p": 6, "the rest": 3}}, "structure": {"cell": {"a": 21.403, "b": 5.63, "c": 8.017, "beta": 105.98}, "sites": [["Sc", "2a", 0, 0, 0], ["In", "4i", 0.3153, 0, 0.7523], ["In", "4i", 0.4262, 0, 0.3591], ["I", "2b", 0, 0.5, 0], ["I", "4i", 0.0781, 0, 0.3554], ["I", "4i", 0.1176, 0, 0.8926], ["I", "4i", 0.2774, 0, 0.3304]], "relaxed_in": "r²SCAN+rVV10", "starting_structure": "a calculated one from the Alexandria database"}, "ground_state": {"method": "r²SCAN+rVV10", "program": "our DFT code", "energy_above_hull_meV_per_atom": 57, "magnetic_order": "none"}, "notes_on_the_results": {"notes": ["Part of Sc 3d lies far down, among the s bands, which pull its lower mark down to −8.3 eV, and can pull its centre too, which comes out at −3.03 eV, so neither is given as a value.", "Part of In 5p lies far down, among the s bands, which pull its lower mark down to −12.5 eV, and can pull its centre too, which comes out at −3.87 eV, so neither is given as a value."]}, "run_times": {"this_property": ["Our DFT code, r²SCAN+rVV10 single point with density of states (12 atoms, 100 k-points, 800-point k-mesh for the density of states): 2.4 min on 16 vCPUs (Intel Xeon)."]}}